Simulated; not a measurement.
{"formula": "AsP", "space_group": "C2/m", "property": "doping limits", "method": {"name": "r²SCAN+rVV10 supercells of the charged native defects, at one k-point, corrected for their size, and set against HSE06's band edges", "program": "VASP 6.6.1, with our DFT code for the band edges and the permittivity, and pydefect 0.10.1 for the correction", "known_error": "Where two crystals' limits differed by 0.75 eV or more, the one with the lower value had reached the higher measured carrier density in 26 of 26 p-type pairs, mostly against three oxides, and 36 of 47 n-type ones, and in wide gaps the limits can be too hopeful by 0.7 eV or more."}, "notes": ["A limit is the Fermi level at which the first of these native defects costs nothing, and says nothing of whether a dopant dissolves or is shallow."], "caution": "The crystal's structure or ground state is in some doubt; see the notes after the results.", "values": {"host_band_gap_eV": 0.27, "p_type_limit_above_valence_band_eV": null, "n_type_limit_below_conduction_band_eV": -0.69, "growth_for_these_limits": "the best for each doping"}, "structure": {"cell": {"a": 10.958, "b": 3.417, "c": 5.94, "beta": 122.3}, "sites": [["As", "4i", 0.1722, 0, 0.338], ["P", "4i", 0.3127, 0, 0.143]], "relaxed_in": "r²SCAN+rVV10", "starting_structure": "a calculated one from the Alexandria database"}, "ground_state": {"method": "r²SCAN+rVV10", "program": "our DFT code", "energy_above_hull_meV_per_atom": 56, "magnetic_order": "none"}, "notes_on_the_results": {"notes": ["The limits are from vacancies of As and P; interstitial As and P; the antisites As on P and P on As. Net charges are in brackets, with any spin. The elements' usual charges are no guide here, so each is taken with its electrons paired at growing charges of both signs, up to one that is too great for it, and beyond 4 only as far as its ions' full charges lead. Unpaired electrons are tried where one of those states has a level for them. A listed state needn't be the defect's stable one anywhere in the gap, and at a high charge may include carriers that the host traps beside it. A defect that rebuilds its bonds in a way that wasn't calculated may cost less, which would make a limit too hopeful. The supercell has 48 atoms, and its images lie 11.0 Å apart. There, at one mean-value k-point, away from Γ, VASP relaxed 95 defect structures with PBEsol, and then, with r²SCAN+rVV10, each defect's best at each charge that it held. A relaxation stops, often at its first step in the second functional, once it is predicted to gain under 4 meV more in the first or 8 meV in the second, and that gain is counted. One that runs out of steps may have up to 50 meV left. The size correction (after Kumagai and Oba) uses a static permittivity of 5.8 to 10.9 by axis, from our DFT code's perturbation theory with r²SCAN. That functional gives this crystal next to no gap, so the permittivity is a rough one, from a coarse k-mesh that avoids the points of high symmetry, and with the response to a field in HSE06.", "Aligned by the mean electrostatic potential, HSE06's valence-band top lies 0.17 eV below r²SCAN+rVV10's, and its conduction-band bottom 0.20 eV above r²SCAN+rVV10's, whose bands overlap by 0.10 eV with the supercell's settings. Since its bands meet or nearly do, r²SCAN+rVV10's edges needn't be the same states as HSE06's, so whatever rests on them is rough. The chemical potentials are bounded by the crystal's competing phases, calculated in our DFT code with r²SCAN+rVV10 at 0 K. Any lower form of its own formula is ignored. These energies put the crystal 56 meV per atom above its competing phases of other formulas, so it is taken as level with them, which narrows the chemical potentials' range or fixes them. No growth is in equilibrium with so unstable a crystal. Its own atoms' chemical potentials are on average 0.06 eV higher than those that are used, and one element's may be many times that, which could shift a limit either way.", "p-type limit: not settled, since the whole cell rearranged around interstitial As (+), interstitial As (5+) and interstitial P (+), which might pin first.", "n-type limit: −0.69 eV, counted from the conduction-band bottom into the gap, and so inside the band. Only with the Fermi level there would interstitial P (3−) cost nothing. This is with chemical potentials, counted from the elements at 0 K, of 0.00 eV for As and 0.00 eV for P, in equilibrium with elemental As and elemental P.", "In that growth, with the Fermi level at the conduction-band bottom, the formation energies, in the order in which the acceptors would pin it, are 2.08 eV for interstitial P (3−), 1.71 eV for the As vacancy (2−, spin 1/2), 2.98 eV for the As vacancy (3−), 3.03 eV for the P vacancy (3−), 1.12 eV for the As vacancy (−), 1.26 eV for interstitial P (−), 1.40 eV for interstitial As (−) and 1.60 eV for the P vacancy (−). Where a defect costs more at a greater charge, by these energies it never takes that charge with the Fermi level in the gap. Interstitial P (3−) has 3 P at 2.21 to 2.69 Å and 2 As at 2.61 Å.", "The As vacancy (+), the As vacancy (3+), the As vacancy (2+), the P vacancy (+), interstitial As (+), interstitial As (3+), interstitial As (2+), interstitial P (+), interstitial P (3+), interstitial P (2+), As on P (2+), As on P (+), P on As (2+) and P on As (+) are left out, since each doesn't hold that charge here, and takes electrons from the valence band or from distant atoms. The As vacancy (5−), the As vacancy (4−), interstitial As (3−), As on P (2−), As on P (4−), As on P (3−), P on As (2−), P on As (4−) and P on As (3−) are left out, since each doesn't hold that charge here, and gives electrons to the conduction band or to distant atoms. Whether a defect holds a charge was tested only in PBEsol or r²SCAN, so a state that is left out might be held with the Fermi level between r²SCAN's band edge and HSE06's. The n-type limit lies beyond r²SCAN's own band edge, so such a state could pin the Fermi level sooner. A hole or an electron in a wide orbital that is made of a band's own states is taken to move with that band's edge from r²SCAN to HSE06. The formation energies above include that change, which is 0.40 eV for the As vacancy (3−) and 0.40 eV for the P vacancy (3−).", "The remaining notes are on the crystal's structure and ground state.", "Another structure of this formula, one from the Materials Project in space group C2/m too but with its atoms arranged differently, lies 31 meV per atom below the crystal.", "The ground state's bands, in r²SCAN+rVV10, touch or overlap only slightly, and that functional can close a real gap."]}, "run_times": {"this_property": ["Our DFT code, r²SCAN single point, 2 runs (4 atoms): 4 s (108 k-points) and 8 s (384 k-points) on 4 vCPUs (AMD EPYC).", "Our DFT code, r²SCAN single point (4 atoms, 2,304 k-points): 10 s on 16 vCPUs (AMD EPYC).", "Our DFT code, r²SCAN single point with band energies, 2 runs (4 atoms, 560 k-points): 8 s (bands at 614 k-points) and 15 s (bands at 2,242 k-points) on 16 vCPUs (AMD EPYC).", "Our DFT code, r²SCAN single point with band energies, 3 runs (4 atoms): from 7 s (225 k-points, bands at 4 k-points) to 11 s (560 k-points, bands at 30 k-points) on 4 vCPUs, summing to 27 s.", "Our DFT code, HSE06 single point with band energies, 4 runs (4 atoms, 189 k-points): from 63 s (bands at 5 k-points) to 99 s (bands at 11 k-points) on 16 vCPUs (Intel Xeon), summing to 5.5 min.", "Our DFT code, r²SCAN DFPT permittivity and Born charges with their ground state (4 atoms, 108 k-points): 3.5 min on 4 vCPUs (Intel Xeon).", "Our DFT code, HSE06 DFPT permittivity and Born charges with their ground state (4 atoms, 108 k-points): 27 min on 16 vCPUs (Intel Xeon).", "Our DFT code, r²SCAN DFPT Γ-point phonons with their ground state (4 atoms, 108 k-points): 15 s on 16 vCPUs (Intel Xeon).", "pydefect, finite-size charge corrections, 110 runs: 1 to 3 s each on 4 vCPUs (AMD EPYC), summing to 3.9 min.", "Its runs, timed or not, include those on the perfect crystal, and any on an element, but not those behind its hull of competing phases."]}}